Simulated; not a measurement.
{"formula": "Cs2H6TeO6Cl2", "space_group": "P2_1/c", "property": "relaxed structure and formation energy", "method": {"name": "r²SCAN", "program": "dft", "known_error": "On oxides and halides in our tests, it missed measured formation enthalpies by 0.07 eV per atom and volumes by 1% on average. Its competing phases and elements may have used one too. Put on one zero, their energies agreed within 0.13 meV per atom in nine of ten, but about one magnetic run in fifty ended in another state."}, "notes": ["The values with spin–orbit coupling rest on a further run, with no atom moved. All the others leave it out.", "The hull is built from a list of measured and predicted phases of these elements, in the same method. Most of those were relaxed by a learned potential and then loosely by DFT, which in a few left the potential's cell as it was.", "The formation energy leaves out zero-point energy, which matters with so much hydrogen.", "A label such as H1 counts that element's sites, in the structure's order.", "Our list of phases has no other structure of this formula, so none was compared.", "The gap in r²SCAN is typically 20 to 30% too narrow, by our tests."], "structure": {"cell": {"a": 6.282, "b": 11.191, "c": 7.923, "beta": 107.83}, "sites": [["Cs", "4e", 0.2417, 0.1301, 0.5577], ["H", "4e", 0.1556, 0.6429, 0.3315], ["H", "4e", 0.2188, 0.6534, 0.6999], ["H", "4e", 0.3821, 0.0795, 0.0744], ["Te", "2a", 0, 0, 0], ["Cl", "4e", 0.3774, 0.6692, 0.1877], ["O", "4e", 0.0168, 0.6406, 0.3654], ["O", "4e", 0.1733, 0.5723, 0.7213], ["O", "4e", 0.2643, 0.0674, 0.9613]], "relaxed_in": "r²SCAN", "before_relaxation": {"source": "a measured one from the Crystallography Open Database", "space_group": "P2_1/c", "cell": {"a": 6.243, "b": 11.154, "c": 7.862, "beta": 107.48}, "sites": [["Cs", "4e", 0.2423, 0.1297, 0.5599], ["H", "4e", 0.13, 0.649, 0.34], ["H", "4e", 0.2, 0.645, 0.693], ["H", "4e", 0.32, 0.077, 0.051], ["Te", "2a", 0, 0, 0], ["Cl", "4e", 0.378, 0.67, 0.1833], ["O", "4e", 0.0155, 0.6394, 0.3638], ["O", "4e", 0.1671, 0.5737, 0.7198], ["O", "4e", 0.2658, 0.0656, 0.9633]]}}, "values": {"formation_energy_eV_per_atom": -1.325, "energy_above_hull_meV_per_atom": 0, "cohesive_energy_eV_per_atom": 3.52, "band_gap_eV": 4.29, "gap_is_direct": true, "least_direct_gap_eV": 4.29, "density_g_per_cm3": 3.55, "volume_Å3_per_atom": 15.59, "magnetic_order": "none", "formation_energy_with_spin_orbit_eV_per_atom": -1.321, "band_gap_with_spin_orbit_eV": 4.28, "least_direct_gap_with_spin_orbit_eV": 4.28, "dimensions_of_bonding": 3, "is_polar": false, "nearest_neighbours_Å": {"H–O": 0.98, "Te–O": 1.92, "H–Cl": 2.07, "Cs–O": 3.19}, "neighbours": {"Cs": "7 O at 3.19 to 3.62 Å and 4 Cl at 3.45 to 3.80 Å", "H1 and H2": "1 O at 0.98 to 0.99 Å, facing 1 Cl at 2.07 to 2.24 Å (O–H···Cl 162 to 170°)", "H3": "1 O at 0.98 Å, facing 1 Cl at 2.26 Å (O–H···Cl 161°)", "Te": "6 O (2 at 1.92, 2 at 1.93 and 2 at 1.94 Å) [TeO₆ octahedron]", "Cl": "1 H at 2.07 Å (bonded to another atom) and 4 Cs at 3.45 to 3.80 Å", "O1 and O3": "1 H at 0.98 to 0.99 Å, 1 Te at 1.92 to 1.93 Å and 2 Cs at 3.19 to 3.48 Å", "O2": "1 H at 0.98 Å, 1 Te at 1.94 Å and 3 Cs (1 at 3.42, 1 at 3.61 and 1 at 3.62 Å)"}, "lowest_mixture_of_other_formulas": [{"formula": "H6TeO6", "space_group": "P2_1/c", "share_of_atoms": 0.765, "formation_energy_eV_per_atom": -1.032, "structure_is_from": "the Materials Project"}, {"formula": "CsCl", "space_group": "Pm-3m", "share_of_atoms": 0.235, "formation_energy_eV_per_atom": -2.248, "structure_is_from": "the Materials Project"}], "energy_above_that_mixture_meV_per_atom": -7}, "measured": ["Measured at an unlisted temperature: a = 6.243 Å, b = 11.154 Å, c = 7.862 Å and β = 107.48° (Averbuch-Pouchot, Zeitschrift für Kristallographie, 1988; COD 1008451). The relaxed volume is 1.5% larger. In the measured cell, the relaxed fractional coordinates put every atom but H within 0.04 Å of its measured place, and every H within 0.38 Å. A measured place of H is often rough, above all where it was found with X-rays, which hardly see H and put it too near the atom that it is bonded to."], "notes_on_the_results": {"notes": ["DFT reaches this structure both by itself and after a learned potential has taken the relaxation's first steps. No distortion of lower symmetry was looked for, except any that an order of spins or orbitals brings, so the crystal may be unstable against one.", "The formation energy is relative to bcc Cs, H₂ molecules, trigonal Te, Cl₂ molecules and O₂ molecules.", "The relaxed crystal is itself among the listed phases, one from the Materials Project, and the Materials Project or the COD lists a sample in its space group.", "No moments survive from a start with parallel spins.", "The band gap is direct, at Γ."]}, "run_times": {"relaxation_and_ground_state": ["The learned potential PET-MAD, first guess at the structure, which DFT may not use (34 atoms): 14 s on 4 vCPUs (Intel Xeon).", "r²SCAN single point, 3 runs (34 atoms): from 8 s (20 k-points, spin-polarised) to 13 s (90 k-points) on 16 vCPUs (AMD EPYC), summing to 32 s.", "r²SCAN single point (34 atoms, 12 k-points): 13 s on 4 vCPUs (AMD EPYC).", "r²SCAN relaxation, 2 runs (34 atoms): 9 s (20 k-points, 6 steps) and 18 s (12 k-points, 8 steps) on 16 vCPUs (AMD EPYC).", "r²SCAN single point with band energies, 2 runs (34 atoms, 20 k-points): 11 s (bands at 16 k-points) and 17 s (bands at 59 k-points) on 16 vCPUs (AMD EPYC).", "r²SCAN+SOC single point with band energies (34 atoms, 12 k-points, bands at 14 k-points): 24 s on 16 vCPUs (AMD EPYC).", "Together these used 31 vCPU-minutes."]}}